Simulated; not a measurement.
{"formula": "MgCrPd6", "space_group": "P4/mmm", "property": "plasma frequency and Fermi velocity", "method": {"name": "r²SCAN", "program": "The DFT code and BoltzTraP2 26.3.1", "known_error": "In our tests on 28 metals, its plasma frequencies missed the measured ones by 13% in the median and were mostly too high, most of all in the magnets Fe and FeSn, at 1.7 and 2.6 times the measured."}, "notes": ["BoltzTraP2 interpolated the bands from 3919 irreducible k-points. The sums over the Fermi surface are at 300 K, without spin–orbit coupling. The plasma frequency is Drude's, unscreened. All electrons are taken to have one mean free path λ, which isn't calculated. Correlations that make electrons heavier are left out.", "These are the figures of the magnetic order that is given, and can change much with that order.", "The remaining notes are on the crystal's structure and ground state.", "r²SCAN can give a metal moments that are too large, or that the real one lacks, and can choose the wrong order."], "structure": {"cell": {"a": 3.907, "c": 7.838}, "sites": [["Mg", "1a", 0, 0, 0], ["Cr", "1b", 0, 0, 0.5], ["Pd", "1c", 0.5, 0.5, 0], ["Pd", "1d", 0.5, 0.5, 0.5], ["Pd", "4i", 0, 0.5, 0.2542]], "relaxed_in": "r²SCAN", "starting_structure": "a calculated one from the Alexandria database"}, "values": {"plasma_frequency_eV": 3.6, "rms_fermi_velocity_1e5_m_per_s": 2.66, "resistivity_times_mean_free_path_1e-16_ohm_m2": 12.6, "lowest_plasma_frequency_eV": 3.16, "highest_plasma_frequency_eV": 3.81, "resistivity_times_mean_free_path_along_best_axis_1e-16_ohm_m2": 11.7, "resistivity_times_mean_free_path_along_worst_axis_1e-16_ohm_m2": 14.8}, "ground_state": {"method": "r²SCAN", "program": "dft", "energy_above_hull_meV_per_atom": 0, "magnetic_order": "antiferromagnetic"}, "notes_on_the_results": {"notes": ["The plasma frequency is 3.81 eV in the ab plane and 3.16 along c, with a root mean square of 3.60. On their own k-mesh, these sums have 1.05 states per eV and atom at the Fermi level.", "The resistivity times λ is 11.7 × 10⁻¹⁶ Ω m² in the ab plane and 14.8 along c, with a harmonic mean of 12.6."]}, "run_times": {"this_property": ["r²SCAN single point with band energies, 34 runs (16 atoms, 392 k-points, spin-polarised): from 22 s (bands at 38 k-points) to 2.4 min (bands at 279 k-points) on 16 vCPUs, summing to 34 min.", "BoltzTraP2, band interpolation and Boltzmann transport, 5 runs (16 atoms, 28 bands): from 7 s (38 irreducible k-points) to 24 s (1,391 irreducible k-points) on 4 vCPUs (AMD EPYC), summing to 57 s.", "BoltzTraP2, band interpolation and Boltzmann transport (16 atoms, 28 bands, 3,919 irreducible k-points): 1.8 min on 32 vCPUs (AMD EPYC).", "Together these used 10 vCPU-hours."]}}